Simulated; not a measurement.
{"property": "hyperfine couplings of a paramagnetic defect, as ESR and ENDOR would see them", "host": "monoclinic HfO₂", "formula": "HfO2", "defect": "N on a site of O next to S on a site of O", "symbol": "N_O–S_O", "charge": 0, "spin_S": "1/2", "lies_on": "site 1 of O's 2 kinds (4 Hf at a mean 2.20 Å in the crystal) and site 2 of O's 2 kinds (3 Hf at a mean 2.08 Å in the crystal)", "method": "Every coupling is calculated by DFT, and not measured, in the plane-wave PAW program VASP 6.6.1 (a patched build), with the tensors as in Szász, Hornos, Marsman and Gali (Phys. Rev. B 88, 075202). Each is under its method's name: the screened hybrid HSE06; DD-PBE0, an unscreened hybrid with a share of 1/ε∞ = 0.22 of exact exchange (with ε∞ from r²SCAN in our DFT code); the meta-GGA r²SCAN; or the GGA PBEsol. With less exact exchange a trapped carrier tends to spread further. The cell has 144 sites, on r²SCAN's lattice from our DFT code, with the Γ point alone, a cutoff of 400 eV and the PAW files Hf_sv, N, O and S_GW. The starting structure and the spin came from an earlier search over sites, shapes and spins, in r²SCAN and HSE06 in our DFT code. HSE06 relaxed it at that spin, aiming at forces under 0.05 eV/Å. Each method was then made self-consistent at that one structure and spin, from HSE06's orbitals. The contact term includes VASP's perturbative term for the core's polarisation at N and O, which VASP finds with a GGA's potential in every method. It leaves out the frozen core's polarisation at Hf and S. No quadrupole coupling is given for Hf, as the field gradient there depends too much on the PAW file or on spin–orbit coupling. The calculation is scalar-relativistic, with no spin–orbit coupling, and so has no g shift and no orbital term. It has no vibrations either. Nuclear spins, moments and abundances are from EasySpin's table, after Stone (IAEA INDC(NDS)-0658 and 0650).", "lab_check": "For nuclei other than transition-metal guests' own, the method passed its check against 73 measured couplings of 45 centres: HSE06's median error in a coupling's size was 7%, with 65 within 30%. DD-PBE0's was 7%, r²SCAN's 10% and PBEsol's 19%. HSE06's median error in 16 measured quadrupole couplings' sizes was 8%, and 58 of 71 centres had the point group of their source's model. Signs weren't checked, and many of the measured values were read from abstracts or from others' tables. Another 8 measured centres have no finished calculation.", "known_error": "In tests in HSE06 on a few centres, the largest coupling of the atom with the most spin changed by up to 7% in a cell twice as large (5 centres, in SiC, AlN, Si₃N₄ and HfO₂), by up to 3% with a higher cutoff and finer grids (9 centres), and by under 1% when relaxed further (10). In the first two of those tests, weaker couplings changed by up to 11% and 6%. All of those were at the Γ point. For five more centres in smaller cells of InGaZnO₄, In₂O₃ and ZnO, three of them at a mean-value point, the higher cutoff and finer grids changed none by over 4%. In narrower gaps the spin reaches further, and the errors are larger: for Se⁺ in Si, in PBEsol, 512 sites on a mesh changed the nearest Si's coupling by about 20%, and a weaker one by over a factor of two. Each PAW file was tested on a few small radicals or free ions, against all-electron X2C in PySCF in the same functional, with the coupling's operator by our own code. Each isotope below has VASP's error in a for the worst test with s-like spin, and for the worst with pure p or d spin, whose a comes from polarisation alone, where there was such a test. Those errors are percentages of the all-electron HSE06 value, and a positive one lies on the side away from zero. With p or d spin, much of r²SCAN's and PBEsol's difference from HSE06 in a is this error in the core's treatment, so b and the atoms' spins compare the functionals more fairly. The field gradients weren't tested in that way. Quadrupole couplings of B, Zn, Ga, Ge and In may be somewhat off. Searching 61 defects again, with three times the random moves, found a lower state at 7 of their 183 stable charges (4%).", "definitions": "Couplings are for H = S·A·I, with the state's whole spin S, and include the sign of the isotope's magnetic moment. The isotropic part a is the contact term. The axial part b is half of the dipolar principal value of largest size, so an axial tensor has a + 2b along its axis and a − b across it. At g = 2, 28.0 MHz splits a line by 1 mT. Vzz is the electric field gradient's principal value of largest size, and η is |Vxx − Vyy|/|Vzz|. In the methods other than HSE06, b and Vzz are from the principal values whose axes lie nearest to HSE06's. An atom's spin is the net spin, in electrons, of all the space that is nearer to it than to any other atom, so a vacancy's is shared among its neighbours. The parts by angular momentum are those within its PAW sphere, which misses much of a diffuse orbital and can take in some of a neighbour's. Places are in Å from the defect's middle. They and the axes are in the Cartesian frame of the primitive cell below. A small v is a vacancy.", "notes": ["In the search this charge was never the lowest, at any Fermi level in the gap, so it would be seen only out of equilibrium, as after light or irradiation.", "A list of an atom's neighbours stops at twelve, so more can lie within its range of lengths."], "structure_in_HSE06": {"in_words": "One N lies on a 4-fold site of O, with 4 Hf at 2.14 to 2.33 Å, 1 S at 2.49 Å and 4 O at 2.60 to 2.71 Å. One S lies 0.83 Å from a 3-fold site of O, with 5 Hf at 2.43 to 3.07 Å, 1 N at 2.49 Å and 6 O at 2.62 to 2.90 Å. Those two atoms are 2.49 Å apart.", "atoms_as_element_x_y_z_spin": ["N 0.69 0.83 0.62 0.45", "S -0.69 -0.83 -0.62 0.38", "Hf 0.09 2.36 -0.76 0.00", "Hf -0.28 -0.61 1.93 0.00", "Hf 2.31 -0.26 -0.34 -0.01", "Hf 1.92 1.90 2.28 0.04", "Hf -2.99 -0.12 -0.33 0.00", "Hf 0.30 -3.04 -0.83 0.01", "O 3.08 0.39 1.56 0.01", "O 1.26 3.37 0.87 0.02", "O -1.82 1.52 -0.95 0.00", "O 1.25 -1.90 0.88 0.00", "O 1.26 0.80 -2.01 0.00", "O 0.35 0.80 3.30 0.01", "O -0.47 -2.41 -2.82 0.03", "O -2.10 0.35 1.58 0.01", "O 1.79 -1.78 -1.78 0.00"]}, "spin_on_all_atoms_by_element": {"HSE06": {"Hf": 0.04, "N": 0.45, "O": 0.13, "S": 0.38}, "DD-PBE0": {"Hf": 0.05, "N": 0.44, "O": 0.13, "S": 0.38}, "r²SCAN": {"Hf": 0.04, "N": 0.43, "O": 0.14, "S": 0.37}, "PBEsol": {"Hf": 0.07, "N": 0.39, "O": 0.17, "S": 0.37}}, "isotopes": {"³³S": {"I": "3/2", "γ/2π_MHz/T": 3.272, "Q_barn": -0.0678, "natural_abundance_percent": 0.76, "tests_on_radicals": {"with s-like spin": {"all_electron_a_in_HSE06_MHz": 230, "VASP's_error_percent": {"HSE06": 1, "r²SCAN": -3, "PBEsol": 3}}, "with pure p spin": {"all_electron_a_in_HSE06_MHz": 34.3, "VASP's_error_percent": {"HSE06": -1, "r²SCAN": -18, "PBEsol": 18}}, "VASP's_error_in_b_in_HSE06_percent": 0}}, "¹⁴N": {"I": "1", "γ/2π_MHz/T": 3.078, "Q_barn": 0.02044, "natural_abundance_percent": 99.632, "tests_on_radicals": {"with s-like spin": {"all_electron_a_in_HSE06_MHz": 127, "VASP's_error_percent": {"HSE06": 2, "r²SCAN": 13, "PBEsol": 5}}, "with pure p spin": {"all_electron_a_in_HSE06_MHz": 26.2, "VASP's_error_percent": {"HSE06": 6, "r²SCAN": 67, "PBEsol": 22}}, "VASP's_error_in_b_in_HSE06_percent": 3}}, "¹⁷⁷Hf": {"I": "7/2", "γ/2π_MHz/T": 1.728, "Q_barn": 3.37, "natural_abundance_percent": 18.6, "tests_on_radicals": {"with pure d spin": "none", "with s-like spin": {"all_electron_a_in_HSE06_MHz": 511, "VASP's_error_percent": {"HSE06": 10, "r²SCAN": 10, "PBEsol": 12}}, "VASP's_error_in_b_in_HSE06_percent": -7}}, "¹⁷O": {"I": "5/2", "γ/2π_MHz/T": -5.774, "Q_barn": -0.0256, "natural_abundance_percent": 0.038, "tests_on_radicals": {"with s-like spin": {"all_electron_a_in_HSE06_MHz": -275, "VASP's_error_percent": {"HSE06": 3, "r²SCAN": 15, "PBEsol": 6}}, "with pure p spin": {"all_electron_a_in_HSE06_MHz": -58.8, "VASP's_error_percent": {"HSE06": 5, "r²SCAN": 69, "PBEsol": 19}}, "VASP's_error_in_b_in_HSE06_percent": 2}}}, "about_the_shells": "No symmetry was imposed on the runs. The approximate point group has those of the crystal's operations that keep the nearby atoms within 0.07 Å (0.2 Å in a flexible network, if its bonds match), and the main spins and their couplings within 15%, in HSE06 or on a mesh if one was run. Spins and tensors are averaged over it, since the supercell and its k-point often have less symmetry than the defect. Where they split like nuclei by more than that, the group found is too low. A shell is the nuclei of one element that lie about as far from the defect's middle and whose principal values match within about 5% of the largest, by symmetry or by chance. Its values are their mean, and its place, neighbours and axis are those of one of them. Only the defect's own atoms, those with the most spin and the most strongly coupled are given, and none that lies nearly as close to the defect's image in the next cell. The values are for one frozen structure, whose spin can be gathered on fewer atoms than ESR finds. A real centre that hops or tunnels between like distortions shows their average, and one on another of the host's sites may differ.", "approximate_point_group": "C1", "shells": [{"nucleus": "³³S", "count": 1, "role": "the defect's own", "place_Å": "-0.69 -0.83 -0.62", "from_the_nearest_atom_with_the_most_spin_Å": 2.49, "neighbours": "5 Hf at 2.43 to 3.07 Å, 1 N at 2.49 Å and 3 O at 2.62 to 2.72 Å", "spin_on_each_atom": {"HSE06": 0.38, "DD-PBE0": 0.38, "r²SCAN": 0.374, "PBEsol": 0.374}, "spin_in_its_sphere_in_HSE06": {"s": 0.018, "p": 0.252, "d": 0.003}, "isotropic_a_MHz": {"HSE06": 66.8, "DD-PBE0": 64.2, "r²SCAN": 78.3, "PBEsol": 55.8}, "axial_b_MHz": {"HSE06": 40.9, "DD-PBE0": 40.9, "r²SCAN": 39.7, "PBEsol": 39.9}, "principal_values_in_HSE06_MHz": [149, 26.4, 25.4], "axis_of_b_in_HSE06": "0.55 0.70 0.46", "quadrupole_coupling_eQVzz/h_MHz": {"HSE06": -18.9, "DD-PBE0": -18.9, "r²SCAN": -17.9, "PBEsol": -18.6}, "η_in_HSE06": 0.44}, {"nucleus": "¹⁴N", "count": 1, "role": "the defect's own and the one with the most spin in HSE06", "place_Å": "0.69 0.83 0.62", "neighbours": "4 Hf at 2.14 to 2.33 Å", "spin_on_each_atom": {"HSE06": 0.449, "DD-PBE0": 0.444, "r²SCAN": 0.435, "PBEsol": 0.385}, "spin_in_its_sphere_in_HSE06": {"s": 0.017, "p": 0.306}, "isotropic_a_MHz": {"HSE06": 33.2, "DD-PBE0": 32.1, "r²SCAN": 44.0, "PBEsol": 26.6}, "core's_part_of_a_in_HSE06_MHz": -22.2, "axial_b_MHz": {"HSE06": 21.9, "DD-PBE0": 21.7, "r²SCAN": 21.7, "PBEsol": 18.3}, "principal_values_in_HSE06_MHz": [77.0, 11.4, 11.1], "axis_of_b_in_HSE06": "0.54 0.64 0.54", "quadrupole_coupling_eQVzz/h_MHz": {"HSE06": 3.72, "DD-PBE0": 3.68, "r²SCAN": 3.59, "PBEsol": 3.19}, "η_in_HSE06": 0.08}, {"nucleus": "¹⁷⁷Hf", "count": 1, "place_Å": "1.92 1.90 2.28", "from_the_nearest_atom_with_the_most_spin_Å": 2.33, "neighbours": "6 O at 2.04 to 2.25 Å and 1 N at 2.33 Å", "spin_on_each_atom": {"HSE06": 0.039, "DD-PBE0": 0.038, "r²SCAN": 0.038, "PBEsol": 0.038}, "spin_in_its_sphere_in_HSE06": {"s": 0.001, "p": 0.004, "d": 0.028}, "isotropic_a_MHz": {"HSE06": 52.4, "DD-PBE0": 52.1, "r²SCAN": 50.0, "PBEsol": 46.3}, "axial_b_MHz": {"HSE06": 8.02, "DD-PBE0": 8.02, "r²SCAN": 7.71, "PBEsol": 7.4}, "principal_values_in_HSE06_MHz": [68.5, 44.7, 44.1], "axis_of_b_in_HSE06": "0.57 0.43 0.70"}, {"nucleus": "¹⁷⁷Hf", "count": 1, "place_Å": "-0.28 -0.61 1.93", "from_the_nearest_atom_with_the_most_spin_Å": 2.18, "neighbours": "5 O at 2.06 to 2.25 Å, 1 N at 2.18 Å and 1 S at 2.59 Å", "spin_on_each_atom": {"HSE06": 0.0, "DD-PBE0": 0.001, "r²SCAN": 0.001, "PBEsol": 0.005}, "spin_in_its_sphere_in_HSE06": {"s": -0.001, "p": 0.001, "d": -0.003}, "isotropic_a_MHz": {"HSE06": -18.4, "DD-PBE0": -18.0, "r²SCAN": -15.4, "PBEsol": -13.2}, "axial_b_MHz": {"HSE06": 2.03, "DD-PBE0": 2.04, "r²SCAN": 1.96, "PBEsol": 2.18}, "principal_values_in_HSE06_MHz": [-20.6, -20.3, -14.4], "axis_of_b_in_HSE06": "0.46 0.73 0.50"}, {"nucleus": "¹⁷⁷Hf", "count": 1, "place_Å": "0.30 -3.04 -0.83", "from_the_nearest_atom_with_the_most_spin_Å": 4.15, "neighbours": "6 O at 2.04 to 2.27 Å and 1 S at 2.43 Å", "spin_on_each_atom": {"HSE06": 0.011, "DD-PBE0": 0.011, "r²SCAN": 0.01, "PBEsol": 0.013}, "spin_in_its_sphere_in_HSE06": {"p": 0.001, "d": 0.005}, "isotropic_a_MHz": {"HSE06": 15.7, "DD-PBE0": 16.0, "r²SCAN": 13.6, "PBEsol": 18.5}, "axial_b_MHz": {"HSE06": 1.75, "DD-PBE0": 1.78, "r²SCAN": 1.62, "PBEsol": 2.07}, "principal_values_in_HSE06_MHz": [19.2, 14.1, 13.9], "axis_of_b_in_HSE06": "-0.54 0.82 0.18"}, {"nucleus": "¹⁷O", "count": 1, "place_Å": "1.26 3.37 0.87", "from_the_nearest_atom_with_the_most_spin_Å": 2.61, "neighbours": "4 Hf at 2.14 to 2.25 Å", "spin_on_each_atom": {"HSE06": 0.023, "DD-PBE0": 0.024, "r²SCAN": 0.025, "PBEsol": 0.027}, "spin_in_its_sphere_in_HSE06": {"s": 0.001, "p": 0.018}, "isotropic_a_MHz": {"HSE06": -8.37, "DD-PBE0": -8.18, "r²SCAN": -9.66, "PBEsol": -6.57}, "core's_part_of_a_in_HSE06_MHz": 3.05, "axial_b_MHz": {"HSE06": -4.01, "DD-PBE0": -4.04, "r²SCAN": -4.31, "PBEsol": -4.23}, "principal_values_in_HSE06_MHz": [-16.4, -4.48, -4.22], "axis_of_b_in_HSE06": "0.29 0.89 0.34", "quadrupole_coupling_eQVzz/h_MHz": {"HSE06": -0.63, "DD-PBE0": -0.63, "r²SCAN": -0.61, "PBEsol": -0.62}, "η_in_HSE06": 0.63}, {"nucleus": "¹⁷O", "count": 1, "place_Å": "-0.47 -2.41 -2.82", "from_the_nearest_atom_with_the_most_spin_Å": 4.86, "neighbours": "3 Hf at 2.02 to 2.23 Å", "spin_on_each_atom": {"HSE06": 0.026, "DD-PBE0": 0.027, "r²SCAN": 0.03, "PBEsol": 0.036}, "spin_in_its_sphere_in_HSE06": {"s": 0.001, "p": 0.021}, "isotropic_a_MHz": {"HSE06": -6.27, "DD-PBE0": -6.1, "r²SCAN": -7.64, "PBEsol": -5.08}, "core's_part_of_a_in_HSE06_MHz": 3.49, "axial_b_MHz": {"HSE06": -4.29, "DD-PBE0": -4.37, "r²SCAN": -4.9, "PBEsol": -5.52}, "principal_values_in_HSE06_MHz": [-14.8, -2.03, -1.93], "axis_of_b_in_HSE06": "-0.34 0.58 0.74", "quadrupole_coupling_eQVzz/h_MHz": {"HSE06": 0.98, "DD-PBE0": 0.93, "r²SCAN": 0.77, "PBEsol": 0.55}, "η_in_HSE06": 0.72}, {"nucleus": "¹⁷O", "count": 1, "place_Å": "-3.42 -1.68 -1.74", "from_the_nearest_atom_with_the_most_spin_Å": 5.36, "neighbours": "4 Hf at 2.14 to 2.30 Å", "spin_on_each_atom": {"HSE06": 0.016, "DD-PBE0": 0.016, "r²SCAN": 0.017, "PBEsol": 0.019}, "spin_in_its_sphere_in_HSE06": {"s": 0.001, "p": 0.01}, "isotropic_a_MHz": {"HSE06": -6.48, "DD-PBE0": -6.4, "r²SCAN": -7.5, "PBEsol": -5.89}, "core's_part_of_a_in_HSE06_MHz": 1.56, "axial_b_MHz": {"HSE06": -2.08, "DD-PBE0": -2.11, "r²SCAN": -2.31, "PBEsol": -2.38}, "principal_values_in_HSE06_MHz": [-10.6, -4.44, -4.34], "axis_of_b_in_HSE06": "0.96 0.14 0.26", "quadrupole_coupling_eQVzz/h_MHz": {"HSE06": 0.89, "DD-PBE0": 0.89, "r²SCAN": 0.89, "PBEsol": 0.88}, "η_in_HSE06": 0.97}], "agreement_between_methods": {"about": "Each is against HSE06. The overlap is 1 − Σ|s − s′|/Σ(|s| + |s′|) over all atoms, and is 1 where their spins are the same. The counts and the mean are over the shells above that have a principal value of 5 MHz or more in HSE06, and the mean is of the changes' sizes, in the principal value whose axis lies nearest to that of HSE06's largest. DD-PBE0 has nearly HSE06's share of exact exchange in this host, so their agreement is little test.", "DD-PBE0": {"overlap_of_the_atoms'_spins": 1.0, "shells_with_the_same_sign_of_a": "8 of 8", "same_strongest_shell": true, "mean_change_in_the_largest_principal_value_percent": 1}, "r²SCAN": {"overlap_of_the_atoms'_spins": 0.98, "shells_with_the_same_sign_of_a": "8 of 8", "same_strongest_shell": true, "mean_change_in_the_largest_principal_value_percent": 12}, "PBEsol": {"overlap_of_the_atoms'_spins": 0.93, "shells_with_the_same_sign_of_a": "8 of 8", "same_strongest_shell": true, "mean_change_in_the_largest_principal_value_percent": 12}}, "host_crystal": {"space_group": "P2_1/c", "primitive_cell_Å": ["5.1136 0.0000 -0.0068", "0.0000 5.1816 0.0000", "-0.8647 0.0000 5.2237"], "supercell_matrix": [[-1, 2, -1], [1, 2, 1], [2, -1, -1]], "nearest_image_Å": 12.4}, "run_times": ["a rough start in PBEsol or PBEsol+U, an HSE06 relaxation, and the couplings in HSE06 and then in the three other methods, in VASP (144 atoms): 6,485 s on 16 vCPUs (AMD EPYC)."]}